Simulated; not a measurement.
{"formula": "PrNi2", "space_group": "Fd-3m", "property": "plasma frequency and Fermi velocity", "method": {"name": "r²SCAN", "program": "Our DFT code and BoltzTraP2 26.3.1", "known_error": "In our tests on 28 metals, its plasma frequencies missed the measured ones by 13% in the median and were mostly too high, most of all in the magnets Fe and FeSn, at 1.7 and 2.6 times the measured."}, "notes": ["BoltzTraP2 interpolated the bands from 455 irreducible k-points. The sums over the Fermi surface are at 300 K, without spin–orbit coupling. The plasma frequency is Drude's, unscreened. All electrons are taken to have one mean free path λ, which isn't calculated. Correlations that make electrons heavier are left out.", "The remaining notes are on the crystal's structure and ground state.", "A real form can lie above another if it is made at high pressure or temperature. DFT can also misrank two forms, as r²SCAN puts rutile above anatase, and hcp Co above bcc.", "Pr is calculated as trivalent, with its 4f electrons held in the core, so their moment and levels are left out. Its PAW file is pslibrary's, regenerated with an added f projector that was set by agreement with VASP."], "structure": {"origin_choice": 2, "cell": {"a": 7.301}, "sites": [["Pr", "8a", 0.125, 0.125, 0.125], ["Ni", "16d", 0.5, 0.5, 0.5]], "relaxed_in": "r²SCAN", "starting_structure": "a calculated one from the Materials Project"}, "values": {"plasma_frequency_eV": 3.37, "rms_fermi_velocity_1e5_m_per_s": 4.15, "resistivity_times_mean_free_path_1e-16_ohm_m2": 18.7}, "ground_state": {"method": "r²SCAN", "program": "our DFT code", "energy_above_hull_meV_per_atom": 32, "magnetic_order_without_4f_moments": "none"}, "notes_on_the_results": {"notes": ["On their own k-mesh, these sums have 0.41 states per eV and atom at the Fermi level.", "The remaining notes are on the crystal's structure and ground state.", "The crystal lies 32 meV per atom above another structure of this formula, one from Alexandria in space group P6/mmm."]}, "run_times": {"this_property": ["Our DFT code, r²SCAN single point with band energies, 6 runs (6 atoms, 8×8×8 k-mesh): from 8 s (bands at 35 k-points) to 30 s (bands at 320 k-points) on 4 vCPUs (AMD EPYC), summing to 1.9 min.", "Our DFT code, r²SCAN single point with band energies (6 atoms, 8×8×8 k-mesh, bands at 455 k-points): 9 s on 16 vCPUs (AMD EPYC).", "BoltzTraP2, band interpolation and Boltzmann transport, 4 runs (6 atoms, 7 bands): from 6 s (35 irreducible k-points) to 8 s (455 irreducible k-points) on 4 vCPUs (AMD EPYC), summing to 27 s.", "Together these used 12 vCPU-minutes."]}}